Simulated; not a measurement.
{"material": "amorphous HfO₂", "defect": "interstitial N", "method": "These results are calculated by density functional theory, in the hybrid HSE06 unless a key names another functional. The film is modelled by 6 periodic cells, with no surface, which were chosen from 12 for a low energy and a wide gap. First the learned potential PET-MAD-S 1.6 quenched them from the melt at about 70 K/ps, with springs to keep hot anions from pairing. r²SCAN then aged each by keeping whichever of over 100 local disturbances lowered it, and r²SCAN+rVV10 relaxed it to zero stress. Plain r²SCAN then relaxed its atoms once more. Each site is a random hollow of a cell. The film only relaxes about the defect, and isn't melted or annealed with it, so an impurity that was there during growth may be bonded otherwise. The search can move the defect by a bond or more, and to another place at each charge. Our plane-wave PAW DFT code relaxed each charge at fixed volume and spin, first in r²SCAN (500 eV) from distorted starts and from the neighbouring charges' structures, and then in HSE06 (450 eV) from the best of those, at Γ. Spin–orbit coupling and zero-point motion are left out. Charged cells have Kumagai and Oba's correction, and vertical levels that of Gake et al., both in our own code, with the film's dielectric constants from perturbation theory in r²SCAN, at Γ in one to three of its cells.", "known_error": "In our tests, mostly on vacancies, H and main-group guests in oxides and nitrides, a site's thermodynamic level in HSE06 moved by 0.05 eV in VASP at the same structures (root mean square), by 0.2 in a cell four times as large, and by 0.2 with 60% more starts, which moved a mean of six sites by 0.1. Most hardly moved, and a few by 1 eV or more. Those starts moved HSE06's vertical levels by 0.4 eV, and formation energies in both HSE06 and r²SCAN by 0.2, apart from two sites in Si₃N₄. Where we compared them, HSE06's gaps of such cells lay from about 1.5 eV under measured ones (SiO₂ and AlN) to about 1 over (Nb₂O₅), so whether a level near an edge is in a real film's gap isn't settled.", "check_against_measurements": "In HSE06, eleven vertical levels in amorphous oxides were 0.9 eV from measured absorption, photoemission and detrapping energies (root mean square), which misses our bar of 0.6, though an absorption also has the attraction that these leave out. The error in a change was 1.2 eV, against 2.1 for predicting none. HSE06's thermodynamic levels in two silicate glasses failed against redox potentials in melts: under 80% of pairs were in order, and changes were worse than predicting none. A melt compensates each charge and these cells don't, and the errors follow the defect's charge, by about 1 eV for each unit.", "definitions": "A level is the Fermi level at which two relaxed charges are equal in energy, whatever barrier lies between them. A vertical level keeps the atoms of its first charge, and has no attraction between electron and hole. Each method's edges are its own highest filled and lowest empty levels of the same cell with nothing added. They can be tail states, and they and the film's own traps can lie on the miscoordinated atoms that a fast quench leaves. U is the level at which a charge gains an electron less that at which it loses one. It is given only at sites where every carrier is on or beside the defect, so its mean needn't be the difference of the mean levels. A carrier counts as spread if under about half of it lies in a sphere of 15 atoms' volume. So small a cell can't hold a shallow, hydrogen-like state. A state with no unpaired electron is spin-restricted. Each method has its own state of each charge, which is the lowest that it found, except that one with a spread carrier has to be 0.7 eV lower to count, and one with a carrier trapped elsewhere 0.5 eV. Charges that weren't tried can be lower, as the film itself can trap further carriers. A bond is any contact within 0.45 Å of the covalent radii's sum that no third atom bridges at over 80°. Formation energies have the Fermi level at the method's own valence edge, and exchange atoms with N₂ molecules. They leave out what the glass itself gained, where undoing the defect shows a gain. An atom's spin or share is that in its Voronoi cell.", "charges_tried": ["+1", "0", "−1", "−2", "−3"], "site": "5 of 6", "place_angstrom": [8.83, 4.13, 10.18], "the_host_cells_atoms_by_number_of_bonds_in_r2scan": {"Hf": {"5": 1, "6": 17, "7": 16, "8": 1, "9": 1}, "O": {"2": 2, "3": 48, "4": 22}}, "structure_before_relaxing_made_from_the_r2scan_host": {"lattice_angstrom": [[11.121, 0.202, -0.323], [0.203, 11.042, -0.149], [-0.323, -0.149, 10.817]], "positions_angstrom": {"Hf1": [4.98, 5.27, 3.17], "Hf2": [10.66, 5.91, 9.07], "Hf3": [10.78, 9.32, 4.62], "Hf4": [8.72, 0.39, 9.89], "Hf5": [2.32, 7.56, 9.04], "Hf6": [1.1, 0.61, 3.82], "Hf7": [5.89, 2.84, 9.09], "Hf8": [9.4, 3.11, 7.99], "Hf9": [2.0, 3.44, 8.98], "Hf10": [10.93, 4.09, 4.29], "Hf11": [3.6, 10.79, 1.56], "Hf12": [7.27, 9.58, 3.83], "Hf13": [7.41, 6.51, 8.43], "Hf14": [3.95, 2.83, 0.96], "Hf15": [3.06, 3.45, 5.33], "Hf16": [5.07, 8.08, 0.46], "Hf17": [4.77, 7.04, 6.09], "Hf18": [9.9, 5.91, 1.85], "Hf19": [1.32, 6.04, 6.31], "Hf20": [1.15, 1.34, 0.29], "Hf21": [9.69, 2.65, 1.61], "Hf22": [2.74, 8.35, 3.7], "Hf23": [10.43, 8.99, 8.41], "Hf24": [6.66, 0.23, 1.15], "Hf25": [2.11, 5.66, 0.87], "Hf26": [8.87, 1.4, 5.24], "Hf27": [3.83, 10.67, 5.91], "Hf28": [0.79, 0.04, 7.75], "Hf29": [7.2, 9.42, 6.94], "Hf30": [5.41, 1.33, 4.02], "Hf31": [8.52, 8.48, 0.38], "Hf32": [6.93, 5.32, 0.62], "Hf33": [4.43, 10.72, 9.2], "Hf34": [6.43, 3.91, 5.71], "Hf35": [0.59, 8.79, 1.26], "Hf36": [8.18, 6.65, 5.09], "O37": [8.67, 4.35, 1.07], "O38": [10.14, 7.97, 1.64], "O39": [5.57, 1.1, 10.1], "O40": [9.6, 5.77, 3.84], "O41": [1.12, 7.64, 5.08], "O42": [0.56, 7.69, 10.29], "O43": [5.56, 6.47, 1.66], "O44": [5.19, 10.17, 0.38], "O45": [9.01, 8.42, 4.2], "O46": [1.25, 2.38, 4.8], "O47": [3.94, 3.25, 9.78], "O48": [5.96, 7.8, 7.59], "O49": [0.91, 9.47, 3.23], "O50": [6.46, 4.76, 9.46], "O51": [1.7, 5.43, 9.55], "O52": [2.92, 0.15, 7.9], "O53": [0.31, 6.98, 7.92], "O54": [10.58, -0.02, 9.11], "O55": [3.12, 10.57, 3.61], "O56": [3.07, 6.75, 7.3], "O57": [9.07, 7.45, 9.44], "O58": [3.5, 6.95, 0.02], "O59": [9.49, 2.67, 3.74], "O60": [3.82, 1.52, 5.39], "O61": [0.0, 3.83, 8.78], "O62": [4.81, 3.33, 3.99], "O63": [5.56, 10.47, 4.6], "O64": [1.73, 7.18, 2.15], "O65": [0.06, 5.55, 0.54], "O66": [4.97, 1.23, 2.02], "O67": [7.13, 9.21, 1.81], "O68": [4.55, 5.03, 5.66], "O69": [10.21, 1.58, 6.78], "O70": [8.44, 3.38, 6.28], "O71": [6.57, 8.01, 5.03], "O72": [6.51, 7.24, 10.26], "O73": [10.36, 2.31, -0.39], "O74": [5.53, 10.49, 7.42], "O75": [10.8, 5.14, 6.0], "O76": [7.87, 2.03, 8.84], "O77": [2.0, 3.34, 0.27], "O78": [7.16, 0.42, 3.14], "O79": [8.53, 7.67, 6.91], "O80": [7.39, 10.06, 10.35], "O81": [1.75, 4.89, 4.66], "O82": [3.7, 8.69, 5.56], "O83": [8.36, -1.0, 8.35], "O84": [6.99, 5.67, 6.59], "O85": [2.42, 1.56, 2.18], "O86": [3.38, 4.58, 2.01], "O87": [4.05, 6.82, 4.01], "O88": [1.18, 1.61, 9.02], "O89": [6.84, 5.29, 4.09], "O90": [5.77, 3.83, 1.31], "O91": [3.92, 8.78, 2.04], "O92": [2.39, 3.99, 7.09], "O93": [8.87, 5.04, 8.53], "O94": [8.27, 1.39, 0.86], "O95": [10.12, 9.84, -0.04], "O96": [8.08, 10.58, 5.48], "O97": [11.11, 1.24, 1.8], "O98": [1.44, 9.28, 8.47], "O99": [1.82, 10.35, 0.72], "O100": [5.49, 3.0, 7.24], "O101": [10.67, 9.74, 6.53], "O102": [1.69, 10.79, 5.66], "O103": [6.91, 2.06, 5.01], "O104": [10.45, 11.26, 4.11], "O105": [3.31, 0.96, -0.1], "O106": [8.13, 6.72, 1.45], "O107": [3.96, 8.71, 9.39], "O108": [11.02, 4.19, 2.27], "N109": [8.83, 4.13, 10.18]}}, "gap_in_hse06_ev": 5.72, "gap_in_r2scan_ev": 4.56, "levels": [{"charges": "+1/0", "above_valence_edge_in_hse06_ev": 2.28, "below_conduction_edge_in_hse06_ev": 3.43, "above_valence_edge_in_r2scan_ev": 1.4}, {"charges": "0/−1", "above_valence_edge_in_hse06_ev": 2.51, "below_conduction_edge_in_hse06_ev": 3.2, "above_valence_edge_in_r2scan_ev": 1.69}, {"charges": "−1/−2", "above_valence_edge_in_hse06_ev": 4.02, "below_conduction_edge_in_hse06_ev": 1.69, "above_valence_edge_in_r2scan_ev": 3.04}, {"charges": "−2/−3", "above_valence_edge_in_hse06_ev": 2.62, "below_conduction_edge_in_hse06_ev": 3.09, "above_valence_edge_in_r2scan_ev": 1.83}, {"charges": "−1/−3", "above_valence_edge_in_hse06_ev": 3.32, "below_conduction_edge_in_hse06_ev": 2.39, "above_valence_edge_in_r2scan_ev": 2.44}], "vertical_levels": [{"from_charge": "0", "to_charge": "+1", "above_valence_edge_in_hse06_ev": 0.29, "below_conduction_edge_in_hse06_ev": 5.42}, {"from_charge": "0", "to_charge": "−1", "above_valence_edge_in_hse06_ev": 4.06, "below_conduction_edge_in_hse06_ev": 1.65}, {"from_charge": "−1", "to_charge": "0", "above_valence_edge_in_hse06_ev": 0.87, "below_conduction_edge_in_hse06_ev": 4.85}, {"from_charge": "−2", "to_charge": "−1", "above_valence_edge_in_hse06_ev": 1.2, "below_conduction_edge_in_hse06_ev": 4.52}, {"from_charge": "−2", "to_charge": "−3", "above_valence_edge_in_hse06_ev": 4.48, "below_conduction_edge_in_hse06_ev": 1.24}, {"from_charge": "−3", "to_charge": "−2", "above_valence_edge_in_hse06_ev": 1.35, "below_conduction_edge_in_hse06_ev": 4.36}], "u_by_charge_in_hse06_ev": {"0": 0.23, "−1": 1.51, "−2": -1.4}, "states_in_hse06": [{"charge": "+1", "unpaired_electrons": 0, "carriers": "on or beside the defect", "lowest_of_the_charges_tried_at_fermi_levels": "below 2.28 eV", "formation_energy_in_hse06_ev": 1.12, "formation_energy_in_r2scan_ev": 1.87, "correction_included_in_hse06_ev": 0.13, "bonds_of_the_added_N": "O at 1.43, O at 1.44, Hf at 2.48, Hf at 2.53 Å", "new_bonds_between_anions": ["O37–N109 at 1.43 Å", "O90–N109 at 1.44 Å"], "other_minima": [{"uncorrected_energy_over_this_in_hse06_ev": 0.5, "unpaired_electrons": 2}], "unpaired_electrons_tried_in_either_method": [0, 2], "starts": {"HSE06": 2, "r²SCAN": 36}, "largest_force_ev_per_angstrom": 0.016, "relaxed_positions_of_atoms_that_moved_over_0.15_angstrom": {"Hf14": [3.76, 2.81, 1.0], "Hf18": [10.36, 6.25, 1.99], "Hf24": [6.61, 0.59, 0.99], "O37": [7.91, 3.65, 1.32], "O38": [9.99, 8.26, 1.76], "O39": [5.54, 1.0, 9.89], "O64": [1.36, 7.03, 2.2], "O67": [7.03, 8.7, 1.88], "O70": [8.41, 3.24, 6.37], "O78": [6.98, 0.27, 2.97], "O80": [7.38, 10.06, 10.5], "O84": [7.15, 5.6, 6.57], "O91": [3.74, 8.75, 2.01], "O94": [8.52, 1.15, 0.94], "O95": [10.15, 9.72, -0.23], "O103": [6.98, 2.13, 4.78], "O106": [8.63, 6.27, 1.02], "O108": [10.89, 4.25, 2.25], "N109": [6.43, 2.9, 11.55]}}, {"charge": "0", "unpaired_electrons": 1, "carriers": "on or beside the defect", "lowest_of_the_charges_tried_at_fermi_levels": "above 2.28 eV and below 2.51 eV", "formation_energy_in_hse06_ev": 3.41, "formation_energy_in_r2scan_ev": 3.27, "bonds_of_the_added_N": "O at 1.34, Hf at 2.23, Hf at 2.23, Hf at 2.50 Å", "new_bonds_between_anions": ["O90–N109 at 1.34 Å"], "atoms_with_most_spin": [{"atom": "N109", "spin": 0.66}, {"atom": "O90", "spin": 0.25, "from_the_added_atom_angstrom": 1.3, "bonds": "N at 1.34, Hf at 2.14, Hf at 2.31 Å"}], "unpaired_electrons_tried_in_either_method": [1, 3], "starts": {"HSE06": 1, "r²SCAN": 35}, "largest_force_ev_per_angstrom": 0.008, "relaxed_positions_of_atoms_that_moved_over_0.15_angstrom": {"Hf14": [3.81, 2.68, 0.89], "O37": [8.8, 4.41, 0.91], "O86": [3.54, 4.52, 1.89], "O90": [6.38, 3.91, 1.96], "N109": [5.56, 3.33, 11.62]}}, {"charge": "−1", "unpaired_electrons": 0, "carriers": "on or beside the defect", "lowest_of_the_charges_tried_at_fermi_levels": "above 2.51 eV and below 3.32 eV", "formation_energy_in_hse06_ev": 5.92, "formation_energy_in_r2scan_ev": 4.97, "correction_included_in_hse06_ev": 0.01, "bonds_of_the_added_N": "O at 1.47, Hf at 2.21, Hf at 2.24, Hf at 2.30, Hf at 2.38 Å", "new_bonds_between_anions": ["O90–N109 at 1.47 Å"], "other_minima": [{"uncorrected_energy_over_this_in_hse06_ev": 0.21, "unpaired_electrons": 0}], "unpaired_electrons_tried_in_either_method": [0, 2], "starts": {"HSE06": 2, "r²SCAN": 38}, "largest_force_ev_per_angstrom": 0.029, "relaxed_positions_of_atoms_that_moved_over_0.15_angstrom": {"Hf14": [3.8, 2.74, 0.88], "Hf16": [5.22, 8.1, 0.5], "Hf20": [1.12, 1.21, 0.22], "Hf21": [9.81, 2.62, 1.68], "Hf24": [6.51, 0.78, 0.96], "Hf32": [6.99, 5.0, 0.62], "O37": [8.71, 4.24, 1.32], "O39": [5.55, 0.96, 9.74], "O43": [5.72, 6.27, 1.53], "O47": [3.84, 3.15, 9.65], "O59": [9.65, 2.67, 3.81], "O62": [4.8, 3.4, 4.12], "O66": [4.76, 1.27, 2.12], "O67": [7.05, 8.68, 1.88], "O68": [4.61, 5.08, 5.8], "O72": [6.5, 7.64, 10.07], "O74": [5.43, 10.33, 7.31], "O75": [10.76, 5.26, 5.91], "O78": [6.98, 0.3, 2.93], "O80": [7.44, 10.26, 10.64], "O84": [7.21, 5.62, 6.6], "O85": [2.31, 1.5, 2.07], "O86": [3.55, 4.55, 1.87], "O90": [6.21, 3.61, 1.97], "O97": [11.08, 1.07, 1.78], "O103": [7.02, 2.17, 4.79], "O106": [8.37, 6.47, 0.62], "N109": [5.67, 2.85, 11.47]}}, {"charge": "−2", "unpaired_electrons": 1, "carriers": "on or beside the defect", "formation_energy_in_hse06_ev": 9.94, "formation_energy_in_r2scan_ev": 8.01, "correction_included_in_hse06_ev": 0.17, "bonds_of_the_added_N": "Hf at 2.13, Hf at 2.15, Hf at 2.17 Å", "atoms_with_most_spin": [{"atom": "N109", "spin": 0.74}, {"atom": "O90", "spin": 0.13, "from_the_added_atom_angstrom": 2.2, "bonds": "Hf at 2.05, Hf at 2.06, Hf at 2.09 Å"}], "other_minima": [{"uncorrected_energy_over_this_in_hse06_ev": 0.06, "unpaired_electrons": 1}], "unpaired_electrons_tried_in_either_method": [1], "starts": {"HSE06": 3, "r²SCAN": 35}, "largest_force_ev_per_angstrom": 0.03, "relaxed_positions_of_atoms_that_moved_over_0.15_angstrom": {"Hf12": [7.2, 9.55, 3.67], "Hf14": [3.78, 2.87, 1.06], "Hf16": [5.22, 8.08, 0.5], "Hf24": [6.6, 0.71, 0.87], "Hf32": [6.95, 4.88, 0.62], "Hf33": [4.29, 10.59, 9.11], "O37": [8.57, 4.27, 1.67], "O38": [9.99, 7.97, 1.65], "O39": [5.5, 0.84, 9.6], "O43": [5.76, 6.34, 1.55], "O48": [5.99, 7.65, 7.49], "O57": [9.13, 7.45, 9.28], "O59": [9.67, 2.67, 3.82], "O67": [7.08, 8.7, 1.84], "O70": [8.41, 3.21, 6.39], "O72": [6.49, 7.6, 10.04], "O74": [5.38, 10.24, 7.27], "O78": [6.97, 0.29, 2.88], "O80": [7.42, 10.18, 10.47], "O84": [7.26, 5.57, 6.58], "O86": [3.21, 4.63, 2.11], "O90": [5.46, 3.89, 1.65], "O94": [8.6, 1.11, 1.01], "O95": [10.14, 9.72, -0.2], "O103": [7.05, 2.18, 4.71], "O106": [8.38, 6.37, 0.52], "N109": [6.48, 2.62, 11.14]}}, {"charge": "−3", "unpaired_electrons": 0, "lowest_of_the_charges_tried_at_fermi_levels": "above 3.32 eV", "formation_energy_in_hse06_ev": 12.56, "formation_energy_in_r2scan_ev": 9.84, "correction_included_in_hse06_ev": 0.4, "bonds_of_the_added_N": "Hf at 2.14, Hf at 2.21, Hf at 2.23, Hf at 2.31 Å", "other_minima": [{"uncorrected_energy_over_this_in_hse06_ev": 0.33, "unpaired_electrons": 0}], "unpaired_electrons_tried_in_either_method": [0], "starts": {"HSE06": 2, "r²SCAN": 16}, "largest_force_ev_per_angstrom": 0.027, "relaxed_positions_of_atoms_that_moved_over_0.15_angstrom": {"Hf3": [10.67, 9.44, 4.57], "Hf5": [2.29, 7.47, 9.2], "Hf7": [6.06, 2.7, 9.22], "Hf8": [9.51, 2.97, 8.05], "Hf9": [2.06, 3.39, 9.13], "Hf10": [11.11, 4.25, 4.2], "Hf12": [7.2, 9.58, 3.67], "Hf13": [7.37, 6.34, 8.59], "Hf14": [3.86, 2.9, 1.14], "Hf15": [3.21, 3.48, 5.48], "Hf16": [5.18, 8.02, 0.54], "Hf19": [1.24, 6.31, 6.29], "Hf21": [9.4, 2.42, 1.51], "Hf24": [6.71, 0.64, 0.91], "Hf25": [1.96, 5.64, 1.04], "Hf31": [8.41, 8.47, 0.25], "Hf32": [7.1, 4.74, 0.77], "Hf33": [4.34, 10.56, 9.17], "Hf34": [6.56, 3.95, 5.79], "O37": [8.8, 4.32, 1.78], "O38": [9.96, 8.07, 1.65], "O39": [5.45, 0.91, 9.77], "O41": [1.0, 7.76, 5.0], "O43": [5.81, 6.31, 1.58], "O45": [8.96, 8.53, 4.08], "O46": [1.4, 2.52, 4.74], "O47": [4.01, 3.2, 10.03], "O48": [6.04, 7.61, 7.5], "O57": [9.07, 7.37, 9.24], "O58": [3.49, 6.89, 0.2], "O59": [9.71, 2.78, 3.77], "O61": [0.09, 3.84, 8.64], "O62": [4.88, 3.43, 4.19], "O64": [1.62, 7.29, 2.18], "O67": [7.07, 8.77, 1.82], "O68": [4.69, 5.11, 5.92], "O70": [8.54, 3.28, 6.35], "O72": [6.44, 7.57, 10.06], "O74": [5.41, 10.25, 7.33], "O75": [10.85, 5.26, 5.91], "O76": [7.93, 1.81, 8.63], "O78": [7.02, 0.36, 2.96], "O79": [8.67, 7.85, 6.73], "O81": [1.98, 5.0, 4.98], "O84": [7.39, 5.6, 6.65], "O86": [3.28, 4.64, 2.15], "O90": [5.59, 3.83, 1.78], "O92": [2.76, 3.52, 7.33], "O93": [8.87, 4.84, 8.71], "O94": [8.79, 0.57, 1.18], "O95": [10.11, 9.63, -0.34], "O97": [11.19, 1.54, 1.84], "O100": [5.74, 3.0, 7.29], "O103": [7.06, 2.22, 4.76], "O106": [8.37, 6.39, 0.59], "O107": [3.93, 8.6, 9.51], "O108": [11.58, 4.92, 2.42], "N109": [7.08, 2.44, 11.18]}}]}